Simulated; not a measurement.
{"formula": "FeTi4(PO4)6", "space_group": "P-1", "property": "dielectric response", "method": {"name": "r²SCAN+U (U = 2.5 eV on Fe and 1.4 eV on Ti) finite displacements for the vibrations and the Born charges, by forces and Berry phases, and HSE06 perturbation theory for the electronic permittivity, at 0 K, in its magnetic order", "program": "dft", "known_error": "In our tests of this method on magnetic insulators in which HSE06 gave a value, most of them with a U, the electronic permittivity was typically 5% from the measured one (12 crystals, whose mean errors reached 10%), and the static one typically 7% (15, many measured at room temperature, whose mean errors reached 21%)."}, "notes": ["Perturbation theory here doesn't take r²SCAN with spin, so the electronic permittivity is HSE06's, on the same structure.", "The indices and the reflectance, at normal incidence, hold well below the gap and above the vibrations, and the polarisability is by Clausius and Mossotti's relation. A single permittivity is a mean over directions, and the single index and the reflectance follow from the mean electronic permittivity. The principal indices are listed lowest first, and the birefringence is their spread.", "Tensors have x along a and y in the plane of a and b, and a Born tensor is that of the atom at its site's listed position, with a row for each direction of the field. An element's sites are numbered in the structure's order.", "The listed frequencies are harmonic, at Γ and transverse, with each degenerate set given once. Stability away from Γ wasn't calculated.", "The remaining notes are on the crystal's structure and ground state.", "The crystal's structure is within 0.1 Å of space group R-3.", "In our tests on oxides, the gap in r²SCAN with a U missed measured ones by 0.5 eV on average, and was about as often too wide as too narrow.", "r²SCAN+U can choose the wrong magnetic order, or give one to a crystal that really has none.", "With a U, an order of the d orbitals can distort a crystal far more than it really does."], "caution": "The crystal's structure or ground state is in some doubt; see the notes after the results.", "structure": {"cell": {"a": 8.478, "b": 8.512, "c": 8.514, "alpha": 60.6, "beta": 60.71, "gamma": 60.7}, "sites": [["Fe", "1a", 0, 0, 0], ["Ti", "2i", 0.1448, 0.146, 0.1466], ["Ti", "2i", 0.3673, 0.3676, 0.3679], ["P", "2i", 0.0315, 0.7528, 0.4555], ["P", "2i", 0.2469, 0.5437, 0.9687], ["P", "2i", 0.4547, 0.0302, 0.7532], ["O", "2i", 0.0109, 0.1837, 0.3823], ["O", "2i", 0.0508, 0.9202, 0.2642], ["O", "2i", 0.0824, 0.7373, 0.9459], ["O", "2i", 0.1325, 0.301, 0.506], ["O", "2i", 0.1821, 0.383, 0.0091], ["O", "2i", 0.2219, 0.591, 0.4419], ["O", "2i", 0.2604, 0.0499, 0.9186], ["O", "2i", 0.2994, 0.5036, 0.1338], ["O", "2i", 0.3844, 0.0118, 0.1806], ["O", "2i", 0.4104, 0.5562, 0.7797], ["O", "2i", 0.4422, 0.2204, 0.5913], ["O", "2i", 0.4948, 0.867, 0.6986]], "relaxed_in": "r²SCAN+U (U = 2.5 eV on Fe and 1.4 eV on Ti)", "starting_structure": "a calculated one from the Materials Project"}, "values": {"static_permittivity": 11.9, "electronic_permittivity": 3.35, "ionic_permittivity": 8.56, "refractive_index": 1.83, "principal_refractive_indices": [1.817, 1.835, 1.839], "birefringence": 0.022, "reflectance_below_the_gap": 0.086, "electronic_polarisability_Å3_per_formula_unit": 46.2, "static_permittivity_tensor": [[11.5, -0.6, -0.4], [-0.6, 12.0, -0.2], [-0.4, -0.2, 12.2]], "electronic_permittivity_tensor": [[3.34, -0.02, -0.02], [-0.02, 3.35, -0.03], [-0.02, -0.03, 3.36]], "born_charges_e": [{"site": "Fe", "mean": 2.41, "tensor": [[2.82, 0.36, 0.09], [0.29, 2.23, 0.24], [0.18, 0.09, 2.19]]}, {"site": "Ti1", "mean": 5.68, "tensor": [[5.89, 0.25, 0.03], [0.13, 5.6, 0.16], [0.22, -0.13, 5.54]]}, {"site": "Ti2", "mean": 5.95, "tensor": [[5.67, -0.34, -0.23], [-0.29, 6.03, -0.22], [-0.28, -0.08, 6.13]]}, {"site": "P1", "mean": 4.69, "tensor": [[3.99, 0.43, -0.71], [-0.64, 5.18, -0.06], [-0.43, 0.67, 4.89]]}, {"site": "P2", "mean": 4.68, "tensor": [[4.79, -0.75, -0.87], [0.37, 4.42, -0.73], [-0.21, -0.68, 4.84]]}, {"site": "P3", "mean": 4.66, "tensor": [[4.39, -0.83, 0.87], [-0.75, 4.7, 0.15], [-0.26, -0.42, 4.87]]}, {"site": "O1", "mean": -2.25, "tensor": [[-1.11, -0.33, -0.26], [-0.29, -2.04, -1.58], [-0.41, -1.51, -3.61]]}, {"site": "O2", "mean": -2.28, "tensor": [[-1.73, -0.82, 0.54], [-0.59, -2.25, 1.16], [0.25, 0.99, -2.86]]}, {"site": "O3", "mean": -2.27, "tensor": [[-2.74, 1.19, -0.44], [0.82, -2.79, 0.3], [-0.54, 0.45, -1.3]]}, {"site": "O4", "mean": -2.12, "tensor": [[-3.5, -0.38, 1.02], [-0.2, -1.26, 0.11], [1.12, 0.05, -1.62]]}, {"site": "O5", "mean": -2.26, "tensor": [[-2.08, -1.33, 0.73], [-1.34, -3.02, 1.06], [0.74, 1.3, -1.68]]}, {"site": "O6", "mean": -2.31, "tensor": [[-1.3, 0.6, 0.21], [0.96, -4.31, -0.63], [0.28, -0.99, -1.31]]}, {"site": "O7", "mean": -2.26, "tensor": [[-2.01, 0.16, 0.41], [0.32, -1.88, -1.21], [0.67, -1.04, -2.89]]}, {"site": "O8", "mean": -2.12, "tensor": [[-2.03, 0.21, -1.16], [0.16, -1.17, 0.41], [-1.32, 0.3, -3.14]]}, {"site": "O9", "mean": -2.26, "tensor": [[-3.98, 1.12, -0.7], [1.29, -1.56, 0.14], [-0.73, 0.25, -1.25]]}, {"site": "O10", "mean": -2.32, "tensor": [[-2.92, 0.19, 1.95], [-0.18, -1.09, 0.16], [1.68, -0.05, -2.94]]}, {"site": "O11", "mean": -2.3, "tensor": [[-1.52, 0.7, -1.25], [0.52, -1.93, 1.32], [-0.79, 1.4, -3.45]]}, {"site": "O12", "mean": -2.1, "tensor": [[-1.22, -0.27, -0.21], [-0.43, -3.76, -0.66], [-0.09, -0.55, -1.33]]}], "infrared_active_frequencies_cm-1": [101, 103, 133, 135, 144, 157, 182, 189, 192, 214, 222, 225, 259, 264, 264, 285, 286, 291, 321, 324, 345, 355, 357, 366, 369, 371, 428, 430, 437, 473, 536, 537, 558, 576, 586, 588, 628, 665, 667, 940, 947, 967, 971, 995, 1047, 1048, 1069, 1089, 1090, 1152, 1264], "permittivity_that_each_adds": [0.02, 0.02, 0.07, 0.04, 0.03, 0.01, 0.01, 0.18, 0.14, 0.31, 0.05, 0.03, 0.3, 0.16, 0.14, 0.14, 0.14, 0.41, 0.77, 0.76, 1.26, 0.99, 0.87, 0.11, 0.08, 0.04, 0.02, 0.02, 0.02, 0.02, 0.0, 0.0, 0.02, 0.03, 0.02, 0.02, 0.09, 0.0, 0.0, 0.26, 0.27, 0.04, 0.06, 0.18, 0.11, 0.11, 0.05, 0.05, 0.05, 0.05, 0.02], "other_optical_frequencies_cm-1": [82, 86, 86, 145, 149, 153, 177, 179, 188, 200, 208, 209, 243, 251, 260, 268, 273, 289, 312, 341, 352, 364, 367, 377, 436, 438, 441, 445, 446, 450, 531, 535, 555, 593, 596, 601, 643, 647, 687, 938, 947, 968, 973, 1003, 1050, 1051, 1072, 1079, 1088, 1089, 1218], "highest_polar_longitudinal_frequency_cm-1": 1291}, "ground_state": {"method": "r²SCAN+U", "program": "dft", "energy_above_hull_meV_per_atom": 0, "magnetic_order": "ferromagnetic", "kind_of_order_is_decided_in_this_method": false}, "notes_on_the_results": {"notes": ["Of the 8.56 that the ions add to the mean permittivity, 1.26 comes from the vibration at 345 cm⁻¹ (kinetic energy 66% O and 30% Ti), 0.99 from that at 355 cm⁻¹ (69% O and 28% Ti) and 0.87 from that at 357 cm⁻¹ (71% O and 26% Ti). The lowest vibration that adds 0.1 or more is at 189 cm⁻¹ (48% O, 37% Ti and 12% P), and adds 0.18. The polar vibrations' mean frequency, weighted by what each adds and taken over inverse squares, is 314 cm⁻¹.", "The lowest optical vibration's kinetic energy is 96% O, and the highest one's 67% O and 33% P.", "The structure's symmetry forbids piezoelectricity.", "For comparison, the crystal was relaxed again and calculated wholly in PBEsol, with a U of 3.5 eV on Fe. Its volume there is 0.1% smaller, and its space group is R-3. That gives a mean electronic permittivity of 3.97 and a static one of 13.5, with the lowest vibration at 85 cm⁻¹. That relaxation, and any run in PBEsol with phonons or Berry phases, count in this record's times, but not in its values.", "The remaining notes are on the crystal's structure and ground state.", "The crystal's relaxation began in space group R-3 with 35 atoms in the primitive cell, and didn't keep that symmetry.", "The magnetic order is undecided, since the lowest states are too close to rank with confidence. The spins lie 8.5 Å or more apart and hardly couple, so they would be paramagnetic at all but the lowest temperatures."]}, "run_times": {"this_property": ["r²SCAN+U finite-difference Γ-point phonons with their ground state (35 atoms, 60 k-points, spin-polarised): 4.3 h on 16 vCPUs (AMD EPYC).", "r²SCAN+U single point with Berry-phase polarisation, 106 runs (35 atoms, 4×4×4 k-mesh, spin-polarised): 2.8 to 7.2 min each on 16 vCPUs, summing to 8.4 h.", "HSE06 single point (35 atoms, 12 k-points, spin-polarised): 9.8 min on 16 vCPUs (AMD EPYC).", "HSE06 DFPT permittivity and Born charges with their ground state (35 atoms, 12 k-points, spin-polarised): 30 min on 32 vCPUs (AMD EPYC).", "PBEsol+U single point, 2 runs (35 atoms, 3×3×3 k-mesh, spin-polarised): 24 to 36 s each on 16 vCPUs (AMD EPYC).", "PBEsol+U search for the lowest filling of the orbitals (35 atoms, 8 k-points, spin-polarised, light settings): 4.6 min on 4 vCPUs (AMD EPYC).", "PBEsol+U relaxation, 2 runs (35 atoms, spin-polarised): 1.7 min (3×3×3 k-mesh, 11 steps) and 1.9 min (108 k-points, 2 steps) on 16 vCPUs (AMD EPYC).", "PBEsol+U single point with band energies, 2 runs (35 atoms, 108 k-points, spin-polarised): 46 s (bands at 38 k-points) and 78 s (bands at 120 k-points) on 16 vCPUs (AMD EPYC).", "PBEsol+U DFPT Γ-point phonons, permittivity and Born charges with their ground state (35 atoms, 60 k-points, 96-point k-mesh for the field's response in a reduced basis, spin-polarised): 5.5 h on 16 vCPUs (AMD EPYC).", "Together these used 312 vCPU-hours."]}}